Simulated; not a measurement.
{"material": "amorphous Nb₂O₅", "defect": "Ru in place of Nb", "method": "These results are calculated by density functional theory, in the hybrid HSE06 unless a key names another functional. The film is modelled by 6 periodic cells, with no surface, which were chosen from 8 for a low energy and a wide gap. First the learned potential PET-MAD-S 1.6 quenched them from the melt at about 60 K/ps, with springs to keep hot anions from pairing. r²SCAN then aged each by keeping whichever of over 100 local disturbances lowered it, and r²SCAN+rVV10 relaxed it to zero stress. Plain r²SCAN then relaxed its atoms once more. Each site is a random Nb atom of a cell. The film only relaxes about the defect, and isn't melted or annealed with it, so an impurity that was there during growth may be bonded otherwise. Our plane-wave PAW DFT code relaxed each charge at fixed volume and spin, first in r²SCAN (500 eV) from distorted starts and from the neighbouring charges' structures, and then in HSE06 (450 eV) from the best of those, at Γ. Spin–orbit coupling and zero-point motion are left out. Charged cells have Kumagai and Oba's correction, and vertical levels that of Gake et al., both in our own code, with the film's dielectric constants from perturbation theory in r²SCAN, at Γ in one to three of its cells. A carrier that is trapped away from the defect gets a point charge of its own, even in a neutral cell. With a distant carrier the correction is rough, and can be off by more than the error stated below.", "known_error": "In our tests, mostly on vacancies, H and main-group guests in oxides and nitrides, a site's thermodynamic level in HSE06 moved by 0.05 eV in VASP at the same structures (root mean square), by 0.2 in a cell four times as large, and by 0.2 with 60% more starts, which moved a mean of six sites by 0.1. Most hardly moved, and a few by 1 eV or more. Those starts moved HSE06's vertical levels by 0.4 eV, and formation energies in both HSE06 and r²SCAN by 0.2, apart from two sites in Si₃N₄. Where we compared them, HSE06's gaps of such cells lay from about 1.5 eV under measured ones (SiO₂ and AlN) to about 1 over (Nb₂O₅), so whether a level near an edge is in a real film's gap isn't settled.", "check_against_measurements": "In HSE06, eleven vertical levels in amorphous oxides were 0.9 eV from measured absorption, photoemission and detrapping energies (root mean square), which misses our bar of 0.6, though an absorption also has the attraction that these leave out. The error in a change was 1.2 eV, against 2.1 for predicting none. HSE06's thermodynamic levels in two silicate glasses failed against redox potentials in melts: under 80% of pairs were in order, and changes were worse than predicting none. A melt compensates each charge and these cells don't, and the errors follow the defect's charge, by about 1 eV for each unit.", "warnings": ["Some of these results are doubtful; see the notes after them."], "definitions": "A level is the Fermi level at which two relaxed charges are equal in energy, whatever barrier lies between them. A vertical level keeps the atoms of its first charge, and has no attraction between electron and hole. Each method's edges are its own highest filled and lowest empty levels of the same cell with nothing added. They can be tail states, and they and the film's own traps can lie on the miscoordinated atoms that a fast quench leaves. U is the level at which a charge gains an electron less that at which it loses one. It is given only at sites where every carrier is on or beside the defect, and the spin on the Ru changes in both steps with no bond between anions made or broken, so its mean needn't be the difference of the mean levels. A carrier counts as spread if under about half of it lies in a sphere of 15 atoms' volume. So small a cell can't hold a shallow, hydrogen-like state. A state with no unpaired electron is spin-restricted. Each method has its own state of each charge, which is the lowest that it found, except that one with a spread carrier has to be 0.7 eV lower to count, and one with a carrier trapped elsewhere 0.5 eV. Charges that weren't tried can be lower, as the film itself can trap further carriers. A bond is any contact within 0.45 Å of the covalent radii's sum that no third atom bridges at over 80°. But two cations, or two anions, that have two N or O neighbours in common count as bonded only if they share a filled orbital near the gap. Formation energies have the Fermi level at the method's own valence edge, and exchange atoms with hcp Ru and bcc Nb. They leave out what the glass itself gained, where undoing the defect shows a gain. If the Ru held all the change, its formal valence would be the charge plus 5.", "charges_tried": ["+1", "0", "−1", "−2", "−3"], "sites": 6, "levels": [{"charges": "+1/0", "above_valence_edge_in_hse06_ev": {"mean": 1.84, "standard_deviation": 0.33, "sites": 6}, "below_conduction_edge_in_hse06_ev": {"mean": 2.47, "standard_deviation": 0.38, "sites": 6}, "above_valence_edge_by_site_in_hse06_ev": [2.21, 1.98, 1.57, 1.33, 1.83, 2.11], "above_valence_edge_in_r2scan_ev": {"mean": 1.31, "standard_deviation": 0.3, "sites": 6}}, {"charges": "0/−1", "above_valence_edge_in_hse06_ev": {"mean": 2.6, "standard_deviation": 0.28, "sites": 6}, "below_conduction_edge_in_hse06_ev": {"mean": 1.71, "standard_deviation": 0.28, "sites": 6}, "above_valence_edge_by_site_in_hse06_ev": [2.45, 2.35, 2.41, 2.48, 2.98, 2.93], "above_valence_edge_in_r2scan_ev": {"mean": 2.04, "standard_deviation": 0.16, "sites": 6}}, {"charges": "−1/−2", "above_valence_edge_in_hse06_ev": {"mean": 3.15, "standard_deviation": 0.22, "sites": 6}, "below_conduction_edge_in_hse06_ev": {"mean": 1.16, "standard_deviation": 0.21, "sites": 6}, "above_valence_edge_by_site_in_hse06_ev": [3.09, 2.98, 3.17, 3.31, 3.49, 2.88], "above_valence_edge_in_r2scan_ev": {"mean": 2.53, "standard_deviation": 0.27, "sites": 6}}, {"charges": "−2/−3", "above_valence_edge_in_hse06_ev": {"mean": 3.71, "standard_deviation": 0.31, "sites": 6}, "below_conduction_edge_in_hse06_ev": {"mean": 0.61, "standard_deviation": 0.32, "sites": 6}, "above_valence_edge_by_site_in_hse06_ev": [3.75, 3.45, 3.56, 3.75, 4.28, 3.44], "above_valence_edge_in_r2scan_ev": {"mean": 2.8, "standard_deviation": 0.22, "sites": 6}}, {"charges": "0/−2", "above_valence_edge_in_hse06_ev": {"mean": 2.88, "standard_deviation": 0.2, "sites": 6}, "below_conduction_edge_in_hse06_ev": {"mean": 1.44, "standard_deviation": 0.19, "sites": 6}, "above_valence_edge_by_site_in_hse06_ev": [2.77, 2.66, 2.79, 2.89, 3.23, 2.91], "above_valence_edge_in_r2scan_ev": {"mean": 2.29, "standard_deviation": 0.2, "sites": 6}}], "vertical_levels": [{"from_charge": "+1", "to_charge": "0", "above_valence_edge_in_hse06_ev": {"mean": 3.17, "standard_deviation": 0.47, "sites": 6}, "below_conduction_edge_in_hse06_ev": {"mean": 1.14, "standard_deviation": 0.49, "sites": 6}, "above_valence_edge_by_site_in_hse06_ev": [3.12, 3.74, 2.99, 2.45, 3.11, 3.62]}, {"from_charge": "0", "to_charge": "+1", "above_valence_edge_in_hse06_ev": {"mean": 0.69, "standard_deviation": 0.37, "sites": 6}, "below_conduction_edge_in_hse06_ev": {"mean": 3.62, "standard_deviation": 0.41, "sites": 6}, "above_valence_edge_by_site_in_hse06_ev": [1.27, 0.42, 0.37, 0.37, 0.72, 0.98]}, {"from_charge": "0", "to_charge": "−1", "above_valence_edge_in_hse06_ev": {"mean": 3.63, "standard_deviation": 0.42, "sites": 6}, "below_conduction_edge_in_hse06_ev": {"mean": 0.69, "standard_deviation": 0.43, "sites": 6}, "above_valence_edge_by_site_in_hse06_ev": [3.84, 3.1, 3.37, 3.39, 3.77, 4.28]}, {"from_charge": "−1", "to_charge": "0", "above_valence_edge_in_hse06_ev": {"mean": 1.65, "standard_deviation": 0.11, "sites": 6}, "below_conduction_edge_in_hse06_ev": {"mean": 2.67, "standard_deviation": 0.14, "sites": 6}, "above_valence_edge_by_site_in_hse06_ev": [1.61, 1.59, 1.55, 1.64, 1.87, 1.62]}, {"from_charge": "−1", "to_charge": "−2", "above_valence_edge_in_hse06_ev": {"mean": 4.21, "standard_deviation": 0.24, "sites": 6}, "below_conduction_edge_in_hse06_ev": {"mean": 0.1, "standard_deviation": 0.23, "sites": 6}, "above_valence_edge_by_site_in_hse06_ev": [4.0, 3.97, 4.11, 4.2, 4.49, 4.51], "notes_on_hse06": ["At 2 of the 6 sites it lies within the conduction band."]}, {"from_charge": "−2", "to_charge": "−1", "above_valence_edge_in_hse06_ev": {"mean": 2.33, "standard_deviation": 0.3, "sites": 6}, "below_conduction_edge_in_hse06_ev": {"mean": 1.98, "standard_deviation": 0.32, "sites": 6}, "above_valence_edge_by_site_in_hse06_ev": [2.39, 2.19, 2.21, 2.49, 2.8, 1.91]}, {"from_charge": "−2", "to_charge": "−3", "above_valence_edge_in_hse06_ev": {"mean": 4.39, "standard_deviation": 0.15, "sites": 3}, "below_conduction_edge_in_hse06_ev": {"mean": -0.06, "standard_deviation": 0.08, "sites": 3}, "above_valence_edge_by_site_in_hse06_ev": [null, 4.33, 4.57, null, null, 4.28], "notes_on_hse06": ["At 3 of the 6 sites there is no value, as a carrier lay away from the defect, the orbital nearest the gap wasn't the defect's, the changed state wasn't found on it, or a calculation failed. The mean leaves such sites out.", "At 2 of the 6 sites it lies within the conduction band."]}, {"from_charge": "−3", "to_charge": "−2", "above_valence_edge_in_hse06_ev": {"mean": 2.86, "standard_deviation": 0.29, "sites": 6}, "below_conduction_edge_in_hse06_ev": {"mean": 1.45, "standard_deviation": 0.3, "sites": 6}, "above_valence_edge_by_site_in_hse06_ev": [2.94, 2.58, 2.6, 2.79, 3.35, 2.91]}], "u_by_charge_in_hse06_ev": {"0": {"mean": 0.76, "standard_deviation": 0.38, "sites": 6}, "−1": {"mean": 0.56, "standard_deviation": 0.32, "sites": 6}, "−2": {"mean": 0.55, "standard_deviation": 0.15, "sites": 6}}, "states_in_hse06": [{"charge": "+1", "sites_by_where_its_carriers_lie": {"on or beside the defect": 6}, "sites_where_it_is_the_lowest_of_the_charges_tried_somewhere_in_the_gap": 6, "sites_by_unpaired_electrons": {"2": 6}, "sites_by_element_with_most_spin": {"Ru": 6}, "spin_on_the_added_Ru_where_the_state_has_unpaired_electrons": {"mean": 1.15, "standard_deviation": 0.1, "sites": 6}, "bonds_of_the_added_Ru": {"O": {"mean_number": 5.5, "mean_length_angstrom": 1.88}}, "formation_energy_in_r2scan_ev": {"mean": 5.78, "standard_deviation": 0.16, "sites": 6}}, {"charge": "0", "sites_by_where_its_carriers_lie": {"on or beside the defect": 6}, "sites_where_it_is_the_lowest_of_the_charges_tried_somewhere_in_the_gap": 6, "sites_by_unpaired_electrons": {"3": 4, "1": 2}, "sites_by_element_with_most_spin": {"Ru": 6}, "spin_on_the_added_Ru_where_the_state_has_unpaired_electrons": {"mean": 1.49, "standard_deviation": 0.7, "sites": 6}, "bonds_of_the_added_Ru": {"O": {"mean_number": 5.7, "mean_length_angstrom": 1.92}}, "formation_energy_in_r2scan_ev": {"mean": 7.09, "standard_deviation": 0.28, "sites": 6}}, {"charge": "−1", "sites_by_where_its_carriers_lie": {"on or beside the defect": 6}, "sites_where_it_is_the_lowest_of_the_charges_tried_somewhere_in_the_gap": 5, "sites_by_unpaired_electrons": {"2": 6}, "sites_by_element_with_most_spin": {"Ru": 6}, "spin_on_the_added_Ru_where_the_state_has_unpaired_electrons": {"mean": 1.4, "standard_deviation": 0.06, "sites": 6}, "bonds_of_the_added_Ru": {"O": {"mean_number": 5.8, "mean_length_angstrom": 1.98}}, "formation_energy_in_r2scan_ev": {"mean": 9.13, "standard_deviation": 0.32, "sites": 6}}, {"charge": "−2", "sites_by_where_its_carriers_lie": {"on or beside the defect": 6}, "sites_where_it_is_the_lowest_of_the_charges_tried_somewhere_in_the_gap": 6, "sites_by_unpaired_electrons": {"1": 6}, "sites_by_element_with_most_spin": {"Ru": 6}, "spin_on_the_added_Ru_where_the_state_has_unpaired_electrons": {"mean": 0.79, "standard_deviation": 0.01, "sites": 6}, "bonds_of_the_added_Ru": {"O": {"mean_number": 5.8, "mean_length_angstrom": 2.02}}, "formation_energy_in_r2scan_ev": {"mean": 11.66, "standard_deviation": 0.45, "sites": 6}}, {"charge": "−3", "sites_by_where_its_carriers_lie": {"on or beside the defect": 6}, "sites_where_it_is_the_lowest_of_the_charges_tried_somewhere_in_the_gap": 6, "sites_by_unpaired_electrons": {"0": 6}, "bonds_of_the_added_Ru": {"O": {"mean_number": 5.8, "mean_length_angstrom": 2.05}, "Nb": {"mean_number": 0.2, "mean_length_angstrom": 2.5}}, "formation_energy_in_r2scan_ev": {"mean": 14.47, "standard_deviation": 0.65, "sites": 6}}], "film": {"cells": 6, "atoms_in_a_cell": {"Nb": 30, "O": 75}, "atoms_of_all_its_cells_by_number_of_bonds_in_r2scan": {"Nb": {"4": 2, "5": 55, "6": 112, "7": 11}, "O": {"1": 3, "2": 316, "3": 127, "4": 4}}, "density_in_r2scan_rvv10_g_per_cm3": 4.32, "static_dielectric_constant_in_r2scan": 28.46, "electronic_dielectric_constant_in_r2scan": 4.97, "gap_in_hse06_ev": 4.31, "gap_in_r2scan_ev": 3.21, "cells_found_to_trap_one_hole_stably_with_nothing_added_in_hse06": "6 of 6", "level_of_that_hole_above_valence_edge_in_hse06_ev": {"mean": 1.13, "standard_deviation": 0.15, "sites": 6}, "cells_found_to_trap_one_electron_stably_with_nothing_added_in_hse06": "6 of 6", "level_of_that_electron_above_valence_edge_in_hse06_ev": {"mean": 3.94, "standard_deviation": 0.12, "sites": 6}}, "notes_on_the_results": {"warnings": ["A later check found that this learned potential's quench tends to leave Nb₂O₅ too open. We haven't tested how that affects the defects."]}, "run_times": ["a batch of r²SCAN relaxations in our DFT code, 141 runs (105 atoms): 14 to 646 s each on 16 vCPUs (AMD EPYC, Intel Xeon).", "a batch of HSE06 relaxations in our DFT code, 51 runs (105 atoms): 46 to 1,022 s each on 16 vCPUs (AMD EPYC).", "a batch of HSE06 single points in our DFT code, 6 runs (105 atoms): 529 to 840 s each on 16 vCPUs (AMD EPYC)."]}